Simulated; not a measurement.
{"material": "amorphous Ge₂Nd₂O₇ on 4H-SiC", "family": "amorphous insulators on GaN and silicon carbide", "design": {"channel": "4H-SiC", "host": "Ge", "guest": "Nd", "share": 0.5, "nitrogen": 0}, "what": "one periodic stack of amorphous Ge₂Nd₂O₇ and 4H-SiC(0001), with two interfaces", "formula": "Nd18C120Ge18H24O75Si120", "method": "Quenched from the melt with the learned potential PET-MAD, and partly relaxed in r²SCAN (our DFT code) with the channel's inner planes held. The barriers use this stack's line-up, HSE06 edges for the channel, and dielectric-dependent PBE0 edges for the vibrating glass. The channel is two mirrored halves, whose backs are capped with hydrogen and face each other across a gap.", "check_against_measurements": {"summary": "Barriers for holes were compared with 18 photoemission values from three groups, mostly of simple oxides on GaN. A change of insulator within one group's values was 0.63 eV off, against 1.03 eV for predicting no change, but among the metal oxides alone it was hardly better than predicting no change. Barriers for electrons failed the same check (1.6 eV off, no better than no change), and oxynitrides, the interface's own dipole and the other properties are unchecked.", "properties": {"barrier for holes": {"bar": "missed, with an error in a change of 0.63 eV, where 0.5 was allowed and predicting no change gives 1.03", "least_change_taken_as_resolved": "0.65 eV"}}, "failed": {"barrier for electrons": "an error in a change of 1.63 eV, against a bar of 0.50 and 1.60 for predicting no change"}}, "known_limit": "Against 12 measured cases on GaN and SiC, ten of this method's conduction edges were within about 0.8 eV, as often high as low. MgO's was about 3 eV too low, and that of an oxide of Al and Ti 1.5 eV too high. So a change in the barrier for electrons between insulators was no better than predicting none. Where our DFT code holds a lanthanide's 4f shell in the core, it uses pslibrary's PAW files with an added f projector. That projector was set by agreement with VASP, so a repeat in VASP isn't wholly independent.", "caveats": ["The learned potential treated Nd as La. DFT has Nd with its 4f shell in the core, so the edges leave out any 4f levels.", "By our own rule, a cell is partly crystallised if its cations' strongest Bragg peak is over half a perfect crystal's. Glassy ones have 0.15 to 0.4 of it, and some lie between.", "The hybrid's gaps of these glasses can miss those of real films by about 2 eV either way. Silica's is 9.9 eV against a measured 8.9 (Afanas'ev and Stesmans, 2000), and MgO's barriers on GaN are 2.3 eV for holes and 0.1 for electrons, against a measured 1.2 and 2.8 (Supardan and colleagues, 2019)."], "quench_ps": 13.8, "partly_crystallised": false, "strongest_bragg_peak_of_the_cations": 0.239, "barriers_ev": {"electrons": 0.216, "holes": 2.088}, "r2scan_gap_at_one_k_point_ev": 2.886, "largest_force_left_ev_angstrom": 0.302, "structure_from_learned_potential": {"lattice_angstrom": [[9.228, 5.328, 0.0], [-9.228, 5.328, 0.0], [0.0, 0.0, 46.078]], "sites_fractional": [["Si", 0.9953, 0.4988, 0.5937], ["Si", 0.1588, 0.8292, 0.5946], ["Si", 0.9981, 0.9964, 0.5955], ["Si", 0.1678, 0.3385, 0.5968], ["Si", 0.3288, 0.6704, 0.5951], ["Si", 0.3287, 0.1633, 0.597], ["Si", 0.5014, 0.4999, 0.5963], ["Si", 0.6665, 0.8377, 0.5971], ["Si", 0.5035, 0.0052, 0.5933], ["Si", 0.6639, 0.3297, 0.5929], ["Si", 0.8323, 0.6672, 0.5932], ["Si", 0.8356, 0.1687, 0.5933], ["C", 0.1627, 0.6664, 0.5806], ["C", 0.3305, 0.9977, 0.5821], ["C", 0.1642, 0.1674, 0.5828], ["C", 0.3348, 0.5033, 0.5825], ["C", 0.5003, 0.8352, 0.582], ["C", 0.4962, 0.331, 0.582], ["C", 0.6648, 0.6694, 0.5822], ["C", 0.8329, 0.9993, 0.582], ["C", 0.6689, 0.1677, 0.5794], ["C", 0.8286, 0.4988, 0.5803], ["C", 0.9979, 0.8334, 0.5802], ["C", 0.0016, 0.3346, 0.581], ["Si", 0.1662, 0.6668, 0.54], ["Si", 0.3325, 0.9996, 0.5405], ["Si", 0.1662, 0.1669, 0.541], ["Si", 0.3335, 0.5003, 0.5409], ["Si", 0.5002, 0.8333, 0.5405], ["Si", 0.4987, 0.3328, 0.5405], ["Si", 0.6658, 0.6674, 0.5406], ["Si", 0.8331, 0.9993, 0.5404], ["Si", 0.6672, 0.1669, 0.5392], ["Si", 0.8325, 0.4998, 0.5396], ["Si", 0.9999, 0.8336, 0.5397], ["Si", 0.0008, 0.3335, 0.5401], ["C", 0.1667, 0.5, 0.5265], ["C", 0.3333, 0.8333, 0.5265], ["C", 0.1667, 1.0, 0.5265], ["C", 0.3333, 0.3333, 0.5265], ["C", 0.5, 0.6667, 0.5265], ["C", 0.5, 0.1667, 0.5265], ["C", 0.6667, 0.5, 0.5265], ["C", 0.8333, 0.8333, 0.5265], ["C", 0.6667, 1.0, 0.5265], ["C", 0.8333, 0.3333, 0.5265], ["C", 0.0, 0.6667, 0.5265], ["C", 0.0, 0.1667, 0.5265], ["Si", 0.1667, 0.5, 0.4854], ["Si", 0.3333, 0.8333, 0.4854], ["Si", 0.1667, 1.0, 0.4854], ["Si", 0.3333, 0.3333, 0.4854], ["Si", 0.5, 0.6667, 0.4854], ["Si", 0.5, 0.1667, 0.4854], ["Si", 0.6667, 0.5, 0.4854], ["Si", 0.8333, 0.8333, 0.4854], ["Si", 0.6667, 1.0, 0.4854], ["Si", 0.8333, 0.3333, 0.4854], ["Si", 0.0, 0.6667, 0.4854], ["Si", 0.0, 0.1667, 0.4854], ["C", 0.1667, 0.6667, 0.4718], ["C", 0.3333, 0.0, 0.4718], ["C", 0.1667, 0.1667, 0.4718], ["C", 0.3333, 0.5, 0.4718], ["C", 0.5, 0.8333, 0.4718], ["C", 0.5, 0.3333, 0.4718], ["C", 0.6667, 0.6667, 0.4718], ["C", 0.8333, 0.0, 0.4718], ["C", 0.6667, 0.1667, 0.4718], ["C", 0.8333, 0.5, 0.4718], ["C", 0.0, 0.8333, 0.4718], ["C", 0.0, 0.3333, 0.4718], ["Si", 0.1667, 0.6667, 0.4308], ["Si", 0.3333, 0.0, 0.4308], ["Si", 0.1667, 0.1667, 0.4308], ["Si", 0.3333, 0.5, 0.4308], ["Si", 0.5, 0.8333, 0.4308], ["Si", 0.5, 0.3333, 0.4308], ["Si", 0.6667, 0.6667, 0.4308], ["Si", 0.8333, 0.0, 0.4308], ["Si", 0.6667, 0.1667, 0.4308], ["Si", 0.8333, 0.5, 0.4308], ["Si", 0.0, 0.8333, 0.4308], ["Si", 0.0, 0.3333, 0.4308], ["C", 1.0, 0.5, 0.4173], ["C", 0.1667, 0.8333, 0.4173], ["C", 0.0, 0.0, 0.4173], ["C", 0.1667, 0.3333, 0.4173], ["C", 0.3333, 0.6667, 0.4173], ["C", 0.3333, 0.1667, 0.4173], ["C", 0.5, 0.5, 0.4173], ["C", 0.6667, 0.8333, 0.4173], ["C", 0.5, 1.0, 0.4173], ["C", 0.6667, 0.3333, 0.4173], ["C", 0.8333, 0.6667, 0.4173], ["C", 0.8333, 0.1667, 0.4173], ["Si", 1.0, 0.5, 0.3762], ["Si", 0.1667, 0.8333, 0.3762], ["Si", 0.0, 0.0, 0.3762], ["Si", 0.1667, 0.3333, 0.3762], ["Si", 0.3333, 0.6667, 0.3762], ["Si", 0.3333, 0.1667, 0.3762], ["Si", 0.5, 0.5, 0.3762], ["Si", 0.6667, 0.8333, 0.3762], ["Si", 0.5, 1.0, 0.3762], ["Si", 0.6667, 0.3333, 0.3762], ["Si", 0.8333, 0.6667, 0.3762], ["Si", 0.8333, 0.1667, 0.3762], ["C", 0.1667, 0.6667, 0.3625], ["C", 0.3333, 0.0, 0.3625], ["C", 0.1667, 0.1667, 0.3625], ["C", 0.3333, 0.5, 0.3625], ["C", 0.5, 0.8333, 0.3625], ["C", 0.5, 0.3333, 0.3625], ["C", 0.6667, 0.6667, 0.3625], ["C", 0.8333, 0.0, 0.3625], ["C", 0.6667, 0.1667, 0.3625], ["C", 0.8333, 0.5, 0.3625], ["C", 0.0, 0.8333, 0.3625], ["C", 0.0, 0.3333, 0.3625], ["H", 0.1667, 0.6667, 0.3393], ["H", 0.3333, 0.0, 0.3393], ["H", 0.1667, 0.1667, 0.3393], ["H", 0.3333, 0.5, 0.3393], ["H", 0.5, 0.8333, 0.3393], ["H", 0.5, 0.3333, 0.3393], ["H", 0.6667, 0.6667, 0.3393], ["H", 0.8333, 0.0, 0.3393], ["H", 0.6667, 0.1667, 0.3393], ["H", 0.8333, 0.5, 0.3393], ["H", 0.0, 0.8333, 0.3393], ["H", 0.0, 0.3333, 0.3393], ["Si", 0.9998, 0.5018, 0.9992], ["Si", 0.167, 0.8337, 0.0004], ["Si", 0.0018, 0.0019, 0.0008], ["Si", 0.168, 0.332, 0.9995], ["Si", 0.3373, 0.6657, 0.9987], ["Si", 0.3342, 0.1672, 0.0004], ["Si", 0.5013, 0.5012, 0.0005], ["Si", 0.6668, 0.831, 0.0019], ["Si", 0.5011, 1.0, 0.9999], ["Si", 0.667, 0.3335, 0.999], ["Si", 0.8326, 0.6672, 0.0018], ["Si", 0.8321, 0.1673, 0.998], ["C", 0.1692, 0.6668, 0.0126], ["C", 0.3337, 0.9998, 0.0132], ["C", 0.1675, 0.167, 0.0143], ["C", 0.3326, 0.4989, 0.0135], ["C", 0.5, 0.8329, 0.0137], ["C", 0.5006, 0.3335, 0.0132], ["C", 0.6673, 0.666, 0.015], ["C", 0.8341, 0.0012, 0.0131], ["C", 0.6671, 0.1668, 0.0131], ["C", 0.8341, 0.5002, 0.0138], ["C", 0.0011, 0.835, 0.0141], ["C", 0.0005, 0.3345, 0.0118], ["Si", 0.1673, 0.6664, 0.0542], ["Si", 0.3334, 0.0, 0.0545], ["Si", 0.1669, 0.167, 0.0549], ["Si", 0.3328, 0.4997, 0.0545], ["Si", 0.4996, 0.8332, 0.0547], ["Si", 0.5002, 0.3334, 0.0544], ["Si", 0.6667, 0.6663, 0.0553], ["Si", 0.8335, 0.0006, 0.0545], ["Si", 0.667, 0.1668, 0.0542], ["Si", 0.8334, 0.4996, 0.0546], ["Si", 0.0004, 0.8339, 0.055], ["Si", 0.9999, 0.3337, 0.0539], ["C", 0.1667, 0.5, 0.0682], ["C", 0.3333, 0.8333, 0.0682], ["C", 0.1667, 1.0, 0.0682], ["C", 0.3333, 0.3333, 0.0682], ["C", 0.5, 0.6667, 0.0682], ["C", 0.5, 0.1667, 0.0682], ["C", 0.6667, 0.5, 0.0682], ["C", 0.8333, 0.8333, 0.0682], ["C", 0.6667, 1.0, 0.0682], ["C", 0.8333, 0.3333, 0.0682], ["C", 0.0, 0.6667, 0.0682], ["C", 0.0, 0.1667, 0.0682], ["Si", 0.1667, 0.5, 0.1093], ["Si", 0.3333, 0.8333, 0.1093], ["Si", 0.1667, 1.0, 0.1093], ["Si", 0.3333, 0.3333, 0.1093], ["Si", 0.5, 0.6667, 0.1093], ["Si", 0.5, 0.1667, 0.1093], ["Si", 0.6667, 0.5, 0.1093], ["Si", 0.8333, 0.8333, 0.1093], ["Si", 0.6667, 1.0, 0.1093], ["Si", 0.8333, 0.3333, 0.1093], ["Si", 0.0, 0.6667, 0.1093], ["Si", 0.0, 0.1667, 0.1093], ["C", 0.1667, 0.6667, 0.123], ["C", 0.3333, 0.0, 0.123], ["C", 0.1667, 0.1667, 0.123], ["C", 0.3333, 0.5, 0.123], ["C", 0.5, 0.8333, 0.123], ["C", 0.5, 0.3333, 0.123], ["C", 0.6667, 0.6667, 0.123], ["C", 0.8333, 0.0, 0.123], ["C", 0.6667, 0.1667, 0.123], ["C", 0.8333, 0.5, 0.123], ["C", 0.0, 0.8333, 0.123], ["C", 0.0, 0.3333, 0.123], ["Si", 0.1667, 0.6667, 0.1639], ["Si", 0.3333, 0.0, 0.1639], ["Si", 0.1667, 0.1667, 0.1639], ["Si", 0.3333, 0.5, 0.1639], ["Si", 0.5, 0.8333, 0.1639], ["Si", 0.5, 0.3333, 0.1639], ["Si", 0.6667, 0.6667, 0.1639], ["Si", 0.8333, 0.0, 0.1639], ["Si", 0.6667, 0.1667, 0.1639], ["Si", 0.8333, 0.5, 0.1639], ["Si", 0.0, 0.8333, 0.1639], ["Si", 0.0, 0.3333, 0.1639], ["C", 1.0, 0.5, 0.1775], ["C", 0.1667, 0.8333, 0.1775], ["C", 0.0, 0.0, 0.1775], ["C", 0.1667, 0.3333, 0.1775], ["C", 0.3333, 0.6667, 0.1775], ["C", 0.3333, 0.1667, 0.1775], ["C", 0.5, 0.5, 0.1775], ["C", 0.6667, 0.8333, 0.1775], ["C", 0.5, 1.0, 0.1775], ["C", 0.6667, 0.3333, 0.1775], ["C", 0.8333, 0.6667, 0.1775], ["C", 0.8333, 0.1667, 0.1775], ["Si", 1.0, 0.5, 0.2186], ["Si", 0.1667, 0.8333, 0.2186], ["Si", 0.0, 0.0, 0.2186], ["Si", 0.1667, 0.3333, 0.2186], ["Si", 0.3333, 0.6667, 0.2186], ["Si", 0.3333, 0.1667, 0.2186], ["Si", 0.5, 0.5, 0.2186], ["Si", 0.6667, 0.8333, 0.2186], ["Si", 0.5, 1.0, 0.2186], ["Si", 0.6667, 0.3333, 0.2186], ["Si", 0.8333, 0.6667, 0.2186], ["Si", 0.8333, 0.1667, 0.2186], ["C", 0.1667, 0.6667, 0.2323], ["C", 0.3333, 0.0, 0.2323], ["C", 0.1667, 0.1667, 0.2323], ["C", 0.3333, 0.5, 0.2323], ["C", 0.5, 0.8333, 0.2323], ["C", 0.5, 0.3333, 0.2323], ["C", 0.6667, 0.6667, 0.2323], ["C", 0.8333, 0.0, 0.2323], ["C", 0.6667, 0.1667, 0.2323], ["C", 0.8333, 0.5, 0.2323], ["C", 0.0, 0.8333, 0.2323], ["C", 0.0, 0.3333, 0.2323], ["H", 0.1667, 0.6667, 0.2555], ["H", 0.3333, 0.0, 0.2555], ["H", 0.1667, 0.1667, 0.2555], ["H", 0.3333, 0.5, 0.2555], ["H", 0.5, 0.8333, 0.2555], ["H", 0.5, 0.3333, 0.2555], ["H", 0.6667, 0.6667, 0.2555], ["H", 0.8333, 0.0, 0.2555], ["H", 0.6667, 0.1667, 0.2555], ["H", 0.8333, 0.5, 0.2555], ["H", 0.0, 0.8333, 0.2555], ["H", 0.0, 0.3333, 0.2555], ["O", 0.4458, 0.0462, 0.8478], ["O", 0.5376, 0.5707, 0.8059], ["O", 0.3526, 0.7531, 0.8592], ["Ge", 0.0276, 0.6798, 0.8124], ["Nd", 0.7683, 0.7321, 0.7827], ["Nd", 0.3334, 0.9469, 0.6633], ["O", 0.787, 0.3163, 0.6759], ["O", 0.1093, 0.9366, 0.6798], ["Ge", 0.9625, 0.3816, 0.8529], ["Ge", 0.5365, 0.4858, 0.8376], ["Nd", 0.4121, 0.5978, 0.6636], ["O", 0.3953, 0.4414, 0.8636], ["O", 0.3553, 0.6653, 0.9631], ["O", 0.9107, 0.7355, 0.8251], ["O", 0.4098, 0.2084, 0.6891], ["O", 0.0737, 0.4597, 0.882], ["O", 0.8268, 0.9613, 0.8805], ["O", 0.3201, 0.6839, 0.6302], ["O", 0.7316, 0.0037, 0.7516], ["Nd", 0.5209, 0.1979, 0.7951], ["Ge", 0.2913, 0.8753, 0.8514], ["O", 0.9916, 0.2573, 0.8312], ["O", 0.3303, 0.207, 0.7517], ["Ge", 0.6665, 0.9993, 0.7863], ["Ge", 0.52, 0.6637, 0.944], ["Ge", 0.9732, 0.811, 0.6537], ["O", 0.5257, 0.0317, 0.6288], ["O", 0.5093, 0.5173, 0.9657], ["O", 0.791, 0.2818, 0.8677], ["O", 0.8302, 0.1637, 0.9628], ["O", 0.664, 0.8181, 0.9664], ["O", 0.5511, 0.5263, 0.6999], ["Nd", 0.6774, 0.0349, 0.8571], ["Nd", 0.3299, 0.1777, 0.8715], ["Ge", 0.4858, 0.9591, 0.9279], ["O", 0.1749, 0.3522, 0.6324], ["O", 0.7206, 0.442, 0.7788], ["O", 0.6656, 0.6035, 0.864], ["Nd", 0.163, 0.1807, 0.6666], ["O", 0.1691, 0.3148, 0.9636], ["Ge", 0.4166, 0.1517, 0.7238], ["O", 0.8425, 0.6754, 0.966], ["O", 0.9973, 0.5201, 0.9627], ["O", 0.1353, 0.8215, 0.6305], ["O", 0.9104, 0.4741, 0.726], ["O", 0.643, 0.0968, 0.9105], ["O", 0.5809, 0.1779, 0.7381], ["Nd", 0.699, 0.4854, 0.6656], ["O", 0.9541, 0.6561, 0.6771], ["O", 0.1547, 0.1351, 0.9114], ["O", 0.0133, 0.0154, 0.9643], ["Nd", 0.3825, 0.6903, 0.8047], ["O", 0.5367, 0.325, 0.8362], ["O", 0.5305, 0.8202, 0.9209], ["O", 0.3937, 0.5351, 0.9159], ["O", 0.9687, 0.6531, 0.9128], ["O", 0.5157, 0.5019, 0.632], ["Nd", 0.8078, 0.9911, 0.9301], ["O", 0.1562, 0.905, 0.8655], ["Ge", 0.5323, 0.5204, 0.8957], ["O", 0.6377, 0.0356, 0.6767], ["O", 0.6712, 0.3372, 0.9641], ["O", 0.2839, 0.729, 0.689], ["Nd", 0.7434, 0.3511, 0.9193], ["Nd", 0.4546, 0.8493, 0.7306], ["Ge", 0.8783, 0.4647, 0.7632], ["O", 0.6607, 0.8464, 0.6338], ["O", 0.1525, 0.8235, 0.9643], ["O", 0.298, 0.6491, 0.7544], ["Nd", 0.8104, 0.1985, 0.7181], ["Nd", 0.0586, 0.7781, 0.7233], ["O", 0.4963, 0.0003, 0.9646], ["O", 0.3171, 0.149, 0.6322], ["O", 0.3102, 0.9612, 0.7223], ["O", 0.533, 0.3559, 0.9021], ["Ge", 0.1728, 0.0948, 0.7772], ["O", 0.9007, 0.0809, 0.6844], ["O", 0.9356, 0.3354, 0.7711], ["O", 0.5616, 0.6771, 0.7482], ["O", 0.708, 0.1468, 0.8088], ["O", 0.8389, 0.6709, 0.6287], ["O", 0.8307, 0.1658, 0.6292], ["O", 0.8099, 0.7921, 0.6744], ["O", 0.2224, 0.4121, 0.6958], ["Ge", 0.9925, 0.6784, 0.9497], ["O", 0.3225, 0.1625, 0.9647], ["O", 0.9831, 0.4943, 0.6283], ["O", 0.6092, 0.8061, 0.6957], ["O", 0.3256, 0.9017, 0.91], ["Ge", 0.7506, 0.9269, 0.6684], ["O", 0.9866, 0.5089, 0.8256], ["Nd", 0.9029, 0.7949, 0.8767], ["Ge", 0.6648, 0.6959, 0.7156], ["Ge", 0.0523, 0.3107, 0.7953], ["O", 0.8208, 0.7237, 0.7328], ["O", 0.6732, 0.871, 0.8096], ["Ge", 0.6941, 0.1759, 0.6485], ["O", 0.2294, 0.4484, 0.7956], ["O", 0.9898, 0.9753, 0.6316], ["O", 0.004, 0.6473, 0.7746], ["O", 0.0556, 0.9225, 0.7654], ["O", 0.0692, 0.1842, 0.7729], ["O", 0.2145, 0.7955, 0.8159], ["O", 0.2695, 0.1293, 0.809], ["Ge", 0.1774, 0.1666, 0.9478], ["Nd", 0.0666, 0.5139, 0.6712], ["O", 0.6618, 0.3112, 0.6288], ["Nd", 0.2479, 0.6425, 0.9072], ["Nd", 0.3213, 0.4561, 0.7421], ["O", 0.4763, 0.9279, 0.7818], ["O", 0.6646, 0.6697, 0.918]]}, "structure_after_r2scan": {"lattice_angstrom": [[9.228, 5.328, 0.0], [-9.228, 5.328, 0.0], [0.0, 0.0, 46.078]], "sites_fractional": [["Si", 0.9941, 0.4973, 0.5933], ["Si", 0.162, 0.8297, 0.5947], ["Si", 0.9944, 0.996, 0.5958], ["Si", 0.1633, 0.3333, 0.5965], ["Si", 0.3254, 0.662, 0.5951], ["Si", 0.3274, 0.162, 0.5971], ["Si", 0.5012, 0.4988, 0.5967], ["Si", 0.6662, 0.8349, 0.5962], ["Si", 0.5017, 0.0022, 0.5942], ["Si", 0.662, 0.3285, 0.5934], ["Si", 0.8343, 0.6662, 0.5936], ["Si", 0.8314, 0.1667, 0.5937], ["C", 0.1628, 0.6653, 0.5806], ["C", 0.3312, 0.9975, 0.5821], ["C", 0.1619, 0.164, 0.5829], ["C", 0.3329, 0.4982, 0.5823], ["C", 0.4978, 0.8313, 0.5826], ["C", 0.4952, 0.3299, 0.5822], ["C", 0.6662, 0.6679, 0.5823], ["C", 0.8314, 0.9988, 0.5819], ["C", 0.6661, 0.166, 0.5798], ["C", 0.8271, 0.4972, 0.5802], ["C", 0.9989, 0.834, 0.5809], ["C", 0.9983, 0.3318, 0.5809], ["Si", 0.1662, 0.6667, 0.54], ["Si", 0.3328, 0.9996, 0.5406], ["Si", 0.1657, 0.1661, 0.5411], ["Si", 0.3333, 0.4993, 0.5409], ["Si", 0.4997, 0.8326, 0.5407], ["Si", 0.4985, 0.3327, 0.5407], ["Si", 0.6661, 0.6669, 0.5406], ["Si", 0.8332, 0.9995, 0.5403], ["Si", 0.6667, 0.1668, 0.5395], ["Si", 0.8318, 0.4993, 0.5397], ["Si", 0.0002, 0.8339, 0.54], ["Si", 1.0, 0.3329, 0.5402], ["C", 0.1667, 0.5, 0.5265], ["C", 0.3333, 0.8333, 0.5265], ["C", 0.1667, 1.0, 0.5265], ["C", 0.3333, 0.3333, 0.5265], ["C", 0.5, 0.6667, 0.5265], ["C", 0.5, 0.1667, 0.5265], ["C", 0.6667, 0.5, 0.5265], ["C", 0.8333, 0.8333, 0.5265], ["C", 0.6667, 1.0, 0.5265], ["C", 0.8333, 0.3333, 0.5265], ["C", 0.0, 0.6667, 0.5265], ["C", 0.0, 0.1667, 0.5265], ["Si", 0.1667, 0.5, 0.4854], ["Si", 0.3333, 0.8333, 0.4854], ["Si", 0.1667, 1.0, 0.4854], ["Si", 0.3333, 0.3333, 0.4854], ["Si", 0.5, 0.6667, 0.4854], ["Si", 0.5, 0.1667, 0.4854], ["Si", 0.6667, 0.5, 0.4854], ["Si", 0.8333, 0.8333, 0.4854], ["Si", 0.6667, 1.0, 0.4854], ["Si", 0.8333, 0.3333, 0.4854], ["Si", 0.0, 0.6667, 0.4854], ["Si", 0.0, 0.1667, 0.4854], ["C", 0.1667, 0.6667, 0.4718], ["C", 0.3333, 0.0, 0.4718], ["C", 0.1667, 0.1667, 0.4718], ["C", 0.3333, 0.5, 0.4718], ["C", 0.5, 0.8333, 0.4718], ["C", 0.5, 0.3333, 0.4718], ["C", 0.6667, 0.6667, 0.4718], ["C", 0.8333, 0.0, 0.4718], ["C", 0.6667, 0.1667, 0.4718], ["C", 0.8333, 0.5, 0.4718], ["C", 0.0, 0.8333, 0.4718], ["C", 0.0, 0.3333, 0.4718], ["Si", 0.1667, 0.6667, 0.4308], ["Si", 0.3333, 0.0, 0.4308], ["Si", 0.1667, 0.1667, 0.4308], ["Si", 0.3333, 0.5, 0.4308], ["Si", 0.5, 0.8333, 0.4308], ["Si", 0.5, 0.3333, 0.4308], ["Si", 0.6667, 0.6667, 0.4308], ["Si", 0.8333, 0.0, 0.4308], ["Si", 0.6667, 0.1667, 0.4308], ["Si", 0.8333, 0.5, 0.4308], ["Si", 0.0, 0.8333, 0.4308], ["Si", 0.0, 0.3333, 0.4308], ["C", 1.0, 0.5, 0.4173], ["C", 0.1667, 0.8333, 0.4173], ["C", 0.0, 0.0, 0.4173], ["C", 0.1667, 0.3333, 0.4173], ["C", 0.3333, 0.6667, 0.4173], ["C", 0.3333, 0.1667, 0.4173], ["C", 0.5, 0.5, 0.4173], ["C", 0.6667, 0.8333, 0.4173], ["C", 0.5, 1.0, 0.4173], ["C", 0.6667, 0.3333, 0.4173], ["C", 0.8333, 0.6667, 0.4173], ["C", 0.8333, 0.1667, 0.4173], ["Si", 1.0, 0.5, 0.3762], ["Si", 0.1667, 0.8333, 0.3762], ["Si", 0.0, 0.0, 0.3762], ["Si", 0.1667, 0.3333, 0.3762], ["Si", 0.3333, 0.6667, 0.3762], ["Si", 0.3333, 0.1667, 0.3762], ["Si", 0.5, 0.5, 0.3762], ["Si", 0.6667, 0.8333, 0.3762], ["Si", 0.5, 1.0, 0.3762], ["Si", 0.6667, 0.3333, 0.3762], ["Si", 0.8333, 0.6667, 0.3762], ["Si", 0.8333, 0.1667, 0.3762], ["C", 0.1667, 0.6667, 0.3625], ["C", 0.3333, 0.0, 0.3625], ["C", 0.1667, 0.1667, 0.3625], ["C", 0.3333, 0.5, 0.3625], ["C", 0.5, 0.8333, 0.3625], ["C", 0.5, 0.3333, 0.3625], ["C", 0.6667, 0.6667, 0.3625], ["C", 0.8333, 0.0, 0.3625], ["C", 0.6667, 0.1667, 0.3625], ["C", 0.8333, 0.5, 0.3625], ["C", 0.0, 0.8333, 0.3625], ["C", 0.0, 0.3333, 0.3625], ["H", 0.1667, 0.6667, 0.3393], ["H", 0.3333, 0.0, 0.3393], ["H", 0.1667, 0.1667, 0.3393], ["H", 0.3333, 0.5, 0.3393], ["H", 0.5, 0.8333, 0.3393], ["H", 0.5, 0.3333, 0.3393], ["H", 0.6667, 0.6667, 0.3393], ["H", 0.8333, 0.0, 0.3393], ["H", 0.6667, 0.1667, 0.3393], ["H", 0.8333, 0.5, 0.3393], ["H", 0.0, 0.8333, 0.3393], ["H", 0.0, 0.3333, 0.3393], ["Si", 0.0005, 0.5026, 0.9987], ["Si", 0.1696, 0.8351, 0.0002], ["Si", 0.0035, 0.0026, 0.0001], ["Si", 0.1703, 0.333, 0.9991], ["Si", 0.339, 0.6663, 0.9982], ["Si", 0.3367, 0.168, 0.0005], ["Si", 0.5032, 0.5016, 0.0003], ["Si", 0.6683, 0.8322, 0.0019], ["Si", 0.5034, 0.0015, 0.9999], ["Si", 0.669, 0.3336, 0.9987], ["Si", 0.8341, 0.6684, 0.0017], ["Si", 0.8341, 0.1677, 0.9972], ["C", 0.1704, 0.6671, 0.012], ["C", 0.3357, 0.0005, 0.0132], ["C", 0.1688, 0.1675, 0.0139], ["C", 0.3344, 0.4998, 0.0132], ["C", 0.5012, 0.8337, 0.0135], ["C", 0.5027, 0.3343, 0.0131], ["C", 0.6687, 0.6669, 0.0149], ["C", 0.836, 0.002, 0.0127], ["C", 0.6693, 0.1673, 0.013], ["C", 0.8354, 0.5011, 0.0135], ["C", 0.0032, 0.8362, 0.0138], ["C", 0.0021, 0.3354, 0.0112], ["Si", 0.1675, 0.6663, 0.054], ["Si", 0.3336, 0.9999, 0.0545], ["Si", 0.167, 0.1669, 0.0547], ["Si", 0.333, 0.4998, 0.0543], ["Si", 0.4997, 0.8332, 0.0545], ["Si", 0.5006, 0.3335, 0.0543], ["Si", 0.6669, 0.6663, 0.0552], ["Si", 0.8338, 0.0007, 0.0543], ["Si", 0.6674, 0.1668, 0.054], ["Si", 0.8335, 0.4996, 0.0544], ["Si", 0.0007, 0.8342, 0.0548], ["Si", 0.0001, 0.3339, 0.0536], ["C", 0.1667, 0.5, 0.0682], ["C", 0.3333, 0.8333, 0.0682], ["C", 0.1667, 1.0, 0.0682], ["C", 0.3333, 0.3333, 0.0682], ["C", 0.5, 0.6667, 0.0682], ["C", 0.5, 0.1667, 0.0682], ["C", 0.6667, 0.5, 0.0682], ["C", 0.8333, 0.8333, 0.0682], ["C", 0.6667, 1.0, 0.0682], ["C", 0.8333, 0.3333, 0.0682], ["C", 0.0, 0.6667, 0.0682], ["C", 0.0, 0.1667, 0.0682], ["Si", 0.1667, 0.5, 0.1093], ["Si", 0.3333, 0.8333, 0.1093], ["Si", 0.1667, 1.0, 0.1093], ["Si", 0.3333, 0.3333, 0.1093], ["Si", 0.5, 0.6667, 0.1093], ["Si", 0.5, 0.1667, 0.1093], ["Si", 0.6667, 0.5, 0.1093], ["Si", 0.8333, 0.8333, 0.1093], ["Si", 0.6667, 1.0, 0.1093], ["Si", 0.8333, 0.3333, 0.1093], ["Si", 0.0, 0.6667, 0.1093], ["Si", 0.0, 0.1667, 0.1093], ["C", 0.1667, 0.6667, 0.123], ["C", 0.3333, 0.0, 0.123], ["C", 0.1667, 0.1667, 0.123], ["C", 0.3333, 0.5, 0.123], ["C", 0.5, 0.8333, 0.123], ["C", 0.5, 0.3333, 0.123], ["C", 0.6667, 0.6667, 0.123], ["C", 0.8333, 0.0, 0.123], ["C", 0.6667, 0.1667, 0.123], ["C", 0.8333, 0.5, 0.123], ["C", 0.0, 0.8333, 0.123], ["C", 0.0, 0.3333, 0.123], ["Si", 0.1667, 0.6667, 0.1639], ["Si", 0.3333, 0.0, 0.1639], ["Si", 0.1667, 0.1667, 0.1639], ["Si", 0.3333, 0.5, 0.1639], ["Si", 0.5, 0.8333, 0.1639], ["Si", 0.5, 0.3333, 0.1639], ["Si", 0.6667, 0.6667, 0.1639], ["Si", 0.8333, 0.0, 0.1639], ["Si", 0.6667, 0.1667, 0.1639], ["Si", 0.8333, 0.5, 0.1639], ["Si", 0.0, 0.8333, 0.1639], ["Si", 0.0, 0.3333, 0.1639], ["C", 1.0, 0.5, 0.1775], ["C", 0.1667, 0.8333, 0.1775], ["C", 0.0, 0.0, 0.1775], ["C", 0.1667, 0.3333, 0.1775], ["C", 0.3333, 0.6667, 0.1775], ["C", 0.3333, 0.1667, 0.1775], ["C", 0.5, 0.5, 0.1775], ["C", 0.6667, 0.8333, 0.1775], ["C", 0.5, 1.0, 0.1775], ["C", 0.6667, 0.3333, 0.1775], ["C", 0.8333, 0.6667, 0.1775], ["C", 0.8333, 0.1667, 0.1775], ["Si", 1.0, 0.5, 0.2186], ["Si", 0.1667, 0.8333, 0.2186], ["Si", 0.0, 0.0, 0.2186], ["Si", 0.1667, 0.3333, 0.2186], ["Si", 0.3333, 0.6667, 0.2186], ["Si", 0.3333, 0.1667, 0.2186], ["Si", 0.5, 0.5, 0.2186], ["Si", 0.6667, 0.8333, 0.2186], ["Si", 0.5, 1.0, 0.2186], ["Si", 0.6667, 0.3333, 0.2186], ["Si", 0.8333, 0.6667, 0.2186], ["Si", 0.8333, 0.1667, 0.2186], ["C", 0.1667, 0.6667, 0.2323], ["C", 0.3333, 0.0, 0.2323], ["C", 0.1667, 0.1667, 0.2323], ["C", 0.3333, 0.5, 0.2323], ["C", 0.5, 0.8333, 0.2323], ["C", 0.5, 0.3333, 0.2323], ["C", 0.6667, 0.6667, 0.2323], ["C", 0.8333, 0.0, 0.2323], ["C", 0.6667, 0.1667, 0.2323], ["C", 0.8333, 0.5, 0.2323], ["C", 0.0, 0.8333, 0.2323], ["C", 0.0, 0.3333, 0.2323], ["H", 0.1667, 0.6667, 0.2555], ["H", 0.3333, 0.0, 0.2555], ["H", 0.1667, 0.1667, 0.2555], ["H", 0.3333, 0.5, 0.2555], ["H", 0.5, 0.8333, 0.2555], ["H", 0.5, 0.3333, 0.2555], ["H", 0.6667, 0.6667, 0.2555], ["H", 0.8333, 0.0, 0.2555], ["H", 0.6667, 0.1667, 0.2555], ["H", 0.8333, 0.5, 0.2555], ["H", 0.0, 0.8333, 0.2555], ["H", 0.0, 0.3333, 0.2555], ["O", 0.4703, 0.0404, 0.847], ["O", 0.5436, 0.5603, 0.8077], ["O", 0.3581, 0.7459, 0.8607], ["Ge", 0.0487, 0.6947, 0.8126], ["Nd", 0.7702, 0.7066, 0.7822], ["Nd", 0.3488, 0.9734, 0.6658], ["O", 0.8166, 0.3347, 0.6735], ["O", 0.1172, 0.9404, 0.6803], ["Ge", 0.9856, 0.402, 0.8557], ["Ge", 0.5476, 0.4748, 0.8393], ["Nd", 0.4585, 0.6411, 0.6634], ["O", 0.4135, 0.4249, 0.867], ["O", 0.3586, 0.6661, 0.9623], ["O", 0.9331, 0.7576, 0.8226], ["O", 0.4024, 0.2113, 0.6901], ["O", 0.0794, 0.4719, 0.8874], ["O", 0.8403, 0.9593, 0.8813], ["O", 0.3097, 0.6558, 0.6303], ["O", 0.7368, 0.021, 0.7486], ["Nd", 0.5437, 0.1889, 0.7976], ["Ge", 0.3095, 0.8738, 0.8499], ["O", 0.0421, 0.3031, 0.8336], ["O", 0.2985, 0.2107, 0.7463], ["Ge", 0.6858, 0.9935, 0.7849], ["Ge", 0.5256, 0.6661, 0.9442], ["Ge", 0.9959, 0.803, 0.655], ["O", 0.5233, 0.0252, 0.6297], ["O", 0.5129, 0.5186, 0.9654], ["O", 0.8117, 0.2848, 0.8683], ["O", 0.8344, 0.164, 0.9619], ["O", 0.6658, 0.8205, 0.9663], ["O", 0.5741, 0.5465, 0.6974], ["Nd", 0.6999, 0.0464, 0.859], ["Nd", 0.3748, 0.1712, 0.8798], ["Ge", 0.507, 0.9793, 0.9279], ["O", 0.1581, 0.335, 0.6318], ["O", 0.7372, 0.4436, 0.7824], ["O", 0.6814, 0.6026, 0.8644], ["Nd", 0.1787, 0.1946, 0.6668], ["O", 0.1744, 0.3174, 0.9631], ["Ge", 0.4084, 0.1553, 0.7252], ["O", 0.8453, 0.6798, 0.9658], ["O", 0.9951, 0.522, 0.9617], ["O", 0.1494, 0.8284, 0.6309], ["O", 0.9099, 0.4674, 0.7283], ["O", 0.6724, 0.1074, 0.9112], ["O", 0.5733, 0.1972, 0.7418], ["Nd", 0.7213, 0.4957, 0.665], ["O", 0.9774, 0.6538, 0.6779], ["O", 0.1836, 0.1457, 0.9111], ["O", 0.0157, 0.0176, 0.9631], ["Nd", 0.399, 0.686, 0.7992], ["O", 0.5488, 0.3142, 0.8379], ["O", 0.5339, 0.8295, 0.9205], ["O", 0.4085, 0.5444, 0.9149], ["O", 0.9754, 0.6667, 0.9124], ["O", 0.5202, 0.5075, 0.6322], ["Nd", 0.8093, 0.9821, 0.9306], ["O", 0.1741, 0.9037, 0.8638], ["Ge", 0.5532, 0.5239, 0.8971], ["O", 0.6024, 0.0813, 0.6824], ["O", 0.677, 0.3358, 0.964], ["O", 0.3172, 0.7475, 0.6868], ["Nd", 0.7823, 0.357, 0.9225], ["Nd", 0.4765, 0.8634, 0.7285], ["Ge", 0.8921, 0.4619, 0.766], ["O", 0.6679, 0.8428, 0.6336], ["O", 0.1571, 0.8261, 0.9638], ["O", 0.318, 0.6592, 0.7515], ["Nd", 0.7952, 0.2119, 0.7163], ["Nd", 0.0724, 0.7725, 0.7245], ["O", 0.4983, 0.0024, 0.9646], ["O", 0.3132, 0.1472, 0.6323], ["O", 0.3206, 0.9637, 0.7227], ["O", 0.5742, 0.37, 0.9051], ["Ge", 0.1763, 0.088, 0.7758], ["O", 0.9072, 0.0927, 0.6815], ["O", 0.9482, 0.3332, 0.7735], ["O", 0.5795, 0.6881, 0.7459], ["O", 0.7312, 0.1307, 0.8105], ["O", 0.851, 0.6726, 0.6292], ["O", 0.817, 0.1535, 0.6296], ["O", 0.8288, 0.7857, 0.6745], ["O", 0.2479, 0.429, 0.6916], ["Ge", 0.9951, 0.6851, 0.9494], ["O", 0.3266, 0.1628, 0.9648], ["O", 0.9797, 0.4948, 0.6275], ["O", 0.6446, 0.8355, 0.6938], ["O", 0.3633, 0.9558, 0.9072], ["Ge", 0.8088, 0.9337, 0.6615], ["O", 0.992, 0.5332, 0.8314], ["Nd", 0.9187, 0.7981, 0.874], ["Ge", 0.6912, 0.717, 0.7138], ["Ge", 0.0717, 0.3093, 0.796], ["O", 0.8353, 0.7228, 0.7326], ["O", 0.6831, 0.8494, 0.8038], ["Ge", 0.693, 0.1825, 0.65], ["O", 0.2472, 0.4372, 0.7867], ["O", 0.9741, 0.9728, 0.6332], ["O", 0.0219, 0.6457, 0.7753], ["O", 0.0669, 0.9166, 0.7623], ["O", 0.0463, 0.1417, 0.7843], ["O", 0.2386, 0.7918, 0.8145], ["O", 0.301, 0.1152, 0.802], ["Ge", 0.1845, 0.1702, 0.9476], ["Nd", 0.1028, 0.5243, 0.6663], ["O", 0.6565, 0.3117, 0.6297], ["Nd", 0.2707, 0.658, 0.9072], ["Nd", 0.3484, 0.4711, 0.7368], ["O", 0.4953, 0.9277, 0.781], ["O", 0.6757, 0.6826, 0.9187]]}, "definitions": "The barrier for holes is the channel's valence edge less the insulator's, and that for electrons is the insulator's conduction edge less the channel's. By our own rule, the glass's valence edge passes over one filled level for every 20 anions, which in oxides usually puts it 0.2 to 0.7 eV under the highest, and with nitrogen can put it further. Its conduction edge passes over up to as many empty levels that are spread over fewer than ten atoms.", "run_times": ["r²SCAN and HSE06 on the channel's crystal in our DFT code (8 atoms): 8 s on 16 vCPUs (Intel Xeon).", "melt, quench and vibrations of the glass with PET-MAD, 6 runs (99 atoms): 1,148 to 1,833 s each on 4 vCPUs (AMD EPYC, Intel Xeon).", "r²SCAN relaxation of the glass in our DFT code, 6 runs (99 atoms): 255 to 538 s each on 16 vCPUs (AMD EPYC).", "levels of the glass in our DFT code, once with HSE06 and twice with dielectric-dependent PBE0, 6 runs (99 atoms): 263 to 742 s each on 16 vCPUs (AMD EPYC, Intel Xeon).", "melt and quench of the insulator on the channel with PET-MAD, 10 runs (279 atoms): 1,009 to 1,935 s each on 16 vCPUs (AMD EPYC).", "r²SCAN relaxation of the stack in our DFT code, 10 runs (375 atoms): 256 to 653 s each on 16 vCPUs (AMD EPYC, Intel Xeon)."]}